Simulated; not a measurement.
{"formula": "MgZnSe2", "space_group": "P-4m2", "property": "a dopant's or impurity's charge states, levels and formation energy", "of": {"defect": "Ru on Zn's site"}, "series": ["Guests on Zn's site in MgZnSe2 (P-4m2)", "Ru on Zn's site in different crystals"], "results": {"r²SCAN+rVV10": {"method": {"name": "r²SCAN+rVV10 supercell at one k-point, searched from several starting structures in PBEsol, corrected for its size, and set against HSE06's band edges, with the energies of the states that are stable or nearly so from a larger supercell of 96 atoms", "program": "VASP 6.6.1 for the supercells and the alignment of the band edges, and our DFT code for the host's permittivities, gap in HSE06 and competing phases, with our own scripts for the search, the relaxations and the size correction", "known_error": "As it's run here, against 33 measured levels of 4d and 5d metals on a site (21 in Si or Ge), this method was 0.18 eV off on average, or 14% of the gap (35% at worst), and mostly too high, where guessing mid-gap is 26% off. Any that it didn't find in the gap (5) count as at its edge. That passed our mark. The tests of the method as it's run here weren't blind: the calculation, and our rules for which values count, were refined after results on those cases had been seen, though nothing was fitted to them. Formation energies were checked only for 8 interstitial 3d metals in Si, and were 0.43 eV (16%) from measured ones on average, and mostly too low.", "formation_energies": "They are VASP's, all lowered by 0.01 eV, which is our DFT code's difference from it on single points at a charge of 0, each with its own elements. That is because VASP's PAW files here are lighter."}, "values": {"host_band_gap_in_HSE06_eV": 2.94, "stable_charges": [2, 1, 0, -1], "transition_levels": [{"charges": "+2/+1", "above_valence_band_eV": 0.59, "below_conduction_band_eV": 2.35}, {"charges": "+1/0", "above_valence_band_eV": 1.09, "below_conduction_band_eV": 1.85}, {"charges": "0/-1", "above_valence_band_eV": 2.31, "below_conduction_band_eV": 0.63}], "formation_energy_with_fermi_level_at_valence_band_top_eV": {"+3": 1.42, "+2": 0.85, "+1": 1.44, "0": 2.54, "-1": 4.84}, "formation_energy_with_fermi_level_in_mid_gap_eV": 2.54, "growth_for_these_energies": {"favours_the_defect": "most", "chemical_potentials_from_elements_at_0_K_eV": {"Ru": 0.0, "Zn": -0.83}, "in_equilibrium_with": ["the phases into which the crystal would decompose, in its place", "elemental Ru", "solid RuSe₂ from the Materials Project", "solid ZnSe from the Materials Project"]}, "unpaired_electrons": {"+2": 0, "+1": 1, "0": 4, "-1": 3}, "capture_of_a_carrier": {"charge_before": -1, "captures": "hole", "zero_phonon_line_eV": 2.31, "relaxation_energy_eV": 0.21, "mean_phonon_energy_meV": null, "huang_rhys_factor": null, "classical_barrier_to_nonradiative_capture_eV": null, "emission_peak_if_radiative_eV": 2.1, "emission_width_at_300_K_eV": 0.24}, "further_charges_may_be_stable": true}, "bader_charges": {"method": "Bader's partition of r²SCAN+rVV10's density in our DFT code, on VASP's structures and spins, in units of e. They are usually much smaller than formal charges.", "by_the_cell's_charge": {"+2": {"guest": 0.59, "atom_that_it_replaces": 0.85, "nearest_neighbours": [{"element": "Se", "count": 4, "mean_charge": -0.89, "in_the_perfect_crystal": -1.25}]}, "+1": {"guest": 0.58, "atom_that_it_replaces": 0.85, "nearest_neighbours": [{"element": "Se", "count": 4, "mean_charge": -1.03, "in_the_perfect_crystal": -1.25}]}, "0": {"guest": 0.65, "atom_that_it_replaces": 0.85, "nearest_neighbours": [{"element": "Se", "count": 4, "mean_charge": -1.2, "in_the_perfect_crystal": -1.25}]}, "−1": {"guest": 0.35, "atom_that_it_replaces": 0.85, "nearest_neighbours": [{"element": "Se", "count": 4, "mean_charge": -1.27, "in_the_perfect_crystal": -1.25}]}}}, "second_code": {"method": "Our DFT code repeated the stable states in r²SCAN+rVV10 as single points on VASP's structures and spins, with its own PAW files and its own energies of the elements. It then searched each for a lower electronic state, with the spin free and the atoms held. The structures, the band edges, any change in a larger supercell and any hydrogen-like estimate are taken from the first calculation, so those aren't checked.", "levels_above_valence_band": {"(+2/+1)": {"VASP_eV": 0.59, "dft_eV": 0.59, "difference_as_percent_of_the_gap": 0.0}, "(+1/0)": {"VASP_eV": 1.09, "dft_eV": 1.08, "difference_as_percent_of_the_gap": -0.4}, "(0/−1)": {"VASP_eV": 2.31, "dft_eV": 2.3, "difference_as_percent_of_the_gap": -0.3}}, "formation_energy_from_the_elements_in_mid_gap": {"VASP_eV": 3.38, "dft_eV": 3.37, "difference_as_percent": -0.2}, "search_by_charge": {"+2": "It found no state more than 0.05 eV lower.", "+1": "It found no state more than 0.05 eV lower.", "0": "It found no state more than 0.05 eV lower.", "−1": "It found no state more than 0.05 eV lower."}}, "g0w0": {"method": "Our DFT code ran G₀W₀ from r²SCAN, without spin–orbit coupling, on the host's own cell, with a k-mesh of 4×4×3, and on the defect's closed shells, with the supercell's 48 sites and one k-point. A closed shell's quasiparticle gives the level with the atoms held, and our own code corrects that for the cell's size, taking its charge as a point. VASP's energy of the relaxation that follows is added where an electron leaves, and subtracted where one arrives. A level that takes several electrons at once is the mean of its steps. These levels weren't converged in the cell's size or checked against measurements, and a d or f level can depend strongly on the functional from which G₀W₀ starts.", "host's_gap_eV": 3.52, "levels": {"(+2/+1)": {"r²SCAN+rVV10's_level_as_percent_of_HSE06's_gap": 20, "G₀W₀'s_level_above_its_valence_band_eV": 0.86, "as_percent_of_its_gap": 24, "steps": [{"from_charge": 2, "to_charge": 1, "G₀W₀'s_level_with_the_atoms_held_eV": 1.27, "r²SCAN+rVV10's_relaxation_energy_eV": 0.41}]}}}}, "HSE06": {"method": {"name": "HSE06 supercell at one k-point, with the atoms relaxed from where r²SCAN+rVV10 left them after a search in PBEsol, and also from where the other hybrid did, and corrected for its size, with r²SCAN+rVV10's changes of energy in a larger supercell of 96 atoms", "program": "Our DFT code, after the semilocal runs in VASP 6.6.1, with our own scripts for the search, the relaxations and the size correction", "known_error": "As it's run here, against 33 measured levels of 4d and 5d metals on a site (21 in Si or Ge), this method was 0.12 eV off on average, or 10% of the gap (32% at worst), and mostly too high, where guessing mid-gap is 26% off. Any that it didn't find in the gap (6) count as at its edge. That passed our mark. The tests of the method as it's run here weren't blind: the calculation, and our rules for which values count, were refined after results on those cases had been seen, though nothing was fitted to them."}, "values": {"host_band_gap_eV": 2.94, "stable_charges": [2, 1, 0, -1], "transition_levels": [{"charges": "+2/+1", "above_valence_band_eV": 0.45, "below_conduction_band_eV": 2.5}, {"charges": "+1/0", "above_valence_band_eV": 0.91, "below_conduction_band_eV": 2.03}, {"charges": "0/-1", "above_valence_band_eV": 2.28, "below_conduction_band_eV": 0.66}], "capture_of_a_carrier": {"charge_before": -1, "captures": "hole", "zero_phonon_line_eV": 2.28, "relaxation_energy_eV": 0.23, "mean_phonon_energy_meV": 35, "huang_rhys_factor": 6.5, "classical_barrier_to_nonradiative_capture_eV": 4.63, "emission_peak_if_radiative_eV": 2.05, "emission_width_at_300_K_eV": 0.27}}}, "DD-RSH-CAM": {"method": {"name": "DD-RSH-CAM supercell at one k-point, with the atoms relaxed from where r²SCAN+rVV10 left them after a search in PBEsol, and corrected for its size, with r²SCAN+rVV10's changes of energy in a larger supercell of 96 atoms", "program": "Our DFT code, after the semilocal runs in VASP 6.6.1, with our own scripts for the search, the relaxations and the size correction", "known_error": "As it's run here, against 31 measured levels of 4d and 5d metals on a site (21 in Si or Ge), this method was 0.17 eV off on average, or 13% of the gap (32% at worst), and mostly too high, where guessing mid-gap is 25% off. Any that it didn't find in the gap (6) count as at its edge. That passed our mark. It gave no value for 2 more. The tests of the method as it's run here weren't blind: the calculation, and our rules for which values count, were refined after results on those cases had been seen, though nothing was fitted to them."}, "values": {"host_band_gap_eV": 3.75, "stable_charges": [2, 1, 0, -1], "transition_levels": [{"charges": "+2/+1", "above_valence_band_eV": 0.31, "below_conduction_band_eV": 3.44}, {"charges": "+1/0", "above_valence_band_eV": 1.05, "below_conduction_band_eV": 2.7}, {"charges": "0/-1", "above_valence_band_eV": 2.82, "below_conduction_band_eV": 0.93}], "capture_of_a_carrier": {"charge_before": 1, "captures": "electron", "zero_phonon_line_eV": 2.7, "relaxation_energy_eV": 0.29, "mean_phonon_energy_meV": 31, "huang_rhys_factor": 9.5, "classical_barrier_to_nonradiative_capture_eV": 4.97, "emission_peak_if_radiative_eV": 2.41, "emission_width_at_300_K_eV": 0.31}}}}, "agreement": "The functionals r²SCAN+rVV10, HSE06 and DD-RSH-CAM agree that this defect can turn positive (a donor level) or negative (an acceptor level), and that it is stable at a charge of +2, +1, 0 and −1. A level counts here however deep it is, and needn't dope the crystal. Further charges may be stable in r²SCAN+rVV10. Of the levels that can be compared, (+2/+1) differs most: r²SCAN+rVV10, HSE06 and DD-RSH-CAM put it 20%, 15% and 8% of the way up their gaps, and differ by 12% of the gap. These results aren't independent: the hybrids start from r²SCAN+rVV10's structures and spins, or from each other's, and try no other charge, and r²SCAN+rVV10 takes HSE06's band edges. At a charge of +1 their spins differ, with a net moment of 1 μB in r²SCAN+rVV10, 1 μB in HSE06 and 5 μB in DD-RSH-CAM.", "formation_energy_from_the_elements_in_mid_gap": {"about": "The guest comes from its element at 0 K, and any atom that it replaces returns to its own, so no compound limits their chemical potentials. The Fermi level is in the middle of HSE06's gap, and each method has its own lowest charge there. The elements have r²SCAN's structures and magnetic orders in each method, but for weak moments and moves worth under 0.05 eV, and any change that r²SCAN found in a larger supercell is added in each. Unless it's noted otherwise, the r²SCAN and rev-vdW-DF2 values are VASP's, shifted by our DFT code's difference from it on single points in r²SCAN. The HSE06 value comes from the same code and supercells as its levels, with no dispersion forces. The rev-vdW-DF2 value comes from single points in VASP on r²SCAN's structures and spins, at each charge within 0.5 eV of the lowest in r²SCAN. HSE06's and rev-vdW-DF2's formation energies haven't been checked against measurements. The charge in mid-gap is 0 in r²SCAN+rVV10, 0 in HSE06, +1 in rev-vdW-DF2. HSE06's value rests on elemental Ru, and a hybrid is poorly suited to a metal with partly filled d bands.", "r²SCAN+rVV10": {"program": "VASP, shifted towards our DFT code", "charge": 0, "energy_eV": 3.37}, "HSE06": {"program": "our DFT code", "charge": 0, "energy_eV": 2.8, "by_charge_with_fermi_level_at_valence_band_top_eV": {"+2": 1.44, "+1": 1.88, "0": 2.8, "−1": 5.08}}, "rev-vdW-DF2": {"program": "VASP, shifted towards our DFT code", "charge": 1, "energy_eV": 3.77}, "agreement": {"on_the_sign": "they agree", "spread_eV": 0.97, "spread_as_percent_of_the_mean_size": 29}}, "explaining_quantities": {"about": "These are for the first supercell, and the charges that came out stable, except those whose energy is only an estimate. Each functional relaxes from the last one's structure, and stops once it's predicted to gain under 8 meV more (16 in r²SCAN, after its first step), so distances may be a few hundredths of an Å off its own minimum, or still the last one's. One k-point can split bonds that should be equal, by as much as 6% for a soft centre in a narrow gap, and so a splitting of that size doesn't show a real distortion. A guest's move off its site may be false too. Orbitals are Kohn–Sham ones at the supercell's one k-point, which misses the band edges, and count from that functional's own valence-band top with no correction for the cell's charge, so they aren't transition levels. The nearest atoms needn't all be bonded.", "host_band_edges_on_r²SCAN+rVV10's_structure_with_the_mean_potentials_aligned": {"r²SCAN+rVV10": {"valence_band_top_eV": 0.0, "conduction_band_bottom_eV": 2.42}, "HSE06": {"valence_band_top_eV": -0.35, "conduction_band_bottom_eV": 2.6}}, "host_static_permittivity_in_r²SCAN_principal_values": [7.8, 8.1, 8.1], "r²SCAN+rVV10": {"moments_and_shares": "within VASP's atomic spheres", "nearest_atoms_of_the_replaced_atom_Å": {"Se": [2.47, 2.47, 2.47, 2.47]}, "by_charge": {"+2": {"no_atom_moved_in_this_functional": true, "nearest_atoms_Å": {"Se": [2.36, 2.36, 2.36, 2.36]}, "guest_off_its_site_Å": 0.01, "largest_move_of_a_host_atom_Å": 0.15, "the_cell's_moment_μB": 0, "highest_filled_orbital": {"eV": -0.06, "percent_on_the_guest": 50}, "lowest_empty_orbital": {"eV": 1.01, "percent_on_the_guest": 60}}, "+1": {"nearest_atoms_Å": {"Se": [2.42, 2.42, 2.44, 2.45]}, "guest_off_its_site_Å": 0.14, "largest_move_of_a_host_atom_Å": 0.19, "the_cell's_moment_μB": 1, "moment_on_the_guest_μB": 0.7, "highest_filled_orbital": {"eV": 0.64, "percent_on_the_guest": 54}, "lowest_empty_orbital": {"eV": 1.28, "percent_on_the_guest": 64}}, "0": {"nearest_atoms_Å": {"Se": [2.56, 2.56, 2.56, 2.56]}, "guest_off_its_site_Å": 0.0, "largest_move_of_a_host_atom_Å": 0.1, "the_cell's_moment_μB": 4, "moment_on_the_guest_μB": 2.94, "highest_filled_orbital": {"eV": 0.98, "percent_on_the_guest": 84}, "lowest_empty_orbital": {"eV": 1.62, "percent_on_the_guest": 88}}, "-1": {"nearest_atoms_Å": {"Se": [2.56, 2.56, 2.56, 2.56]}, "guest_off_its_site_Å": 0.0, "largest_move_of_a_host_atom_Å": 0.1, "the_cell's_moment_μB": 3, "moment_on_the_guest_μB": 2.3, "highest_filled_orbital": {"eV": 2.07, "percent_on_the_guest": 90}, "lowest_empty_orbital": {"eV": 3.37, "percent_on_the_guest": 63}}}}, "HSE06": {"moments_and_shares": "Hirshfeld's and Voronoi's, in our DFT code", "nearest_atoms_of_the_replaced_atom_Å": {"Se": [2.47, 2.47, 2.47, 2.47]}, "by_charge": {"+2": {"nearest_atoms_Å": {"Se": [2.35, 2.35, 2.35, 2.35]}, "guest_off_its_site_Å": 0.01, "largest_move_of_a_host_atom_Å": 0.15, "the_cell's_moment_μB": 0, "highest_filled_orbital": {"eV": -0.23, "percent_on_the_guest": 17}, "lowest_empty_orbital": {"eV": 1.66, "percent_on_the_guest": 45}}, "+1": {"nearest_atoms_Å": {"Se": [2.4, 2.4, 2.42, 2.43]}, "guest_off_its_site_Å": 0.15, "largest_move_of_a_host_atom_Å": 0.18, "the_cell's_moment_μB": 1, "moment_on_the_guest_μB": 0.72, "highest_filled_orbital": {"eV": 0.46, "percent_on_the_guest": 33}, "lowest_empty_orbital": {"eV": 1.96, "percent_on_the_guest": 50}}, "0": {"nearest_atoms_Å": {"Se": [2.53, 2.53, 2.53, 2.53]}, "guest_off_its_site_Å": 0.0, "largest_move_of_a_host_atom_Å": 0.07, "the_cell's_moment_μB": 4, "moment_on_the_guest_μB": 3.01, "highest_filled_orbital": {"eV": 0.46, "percent_on_the_guest": 62}, "lowest_empty_orbital": {"eV": 2.56, "percent_on_the_guest": 76}}, "-1": {"nearest_atoms_Å": {"Se": [2.55, 2.55, 2.55, 2.55]}, "guest_off_its_site_Å": 0.0, "largest_move_of_a_host_atom_Å": 0.09, "the_cell's_moment_μB": 3, "moment_on_the_guest_μB": 2.36, "highest_filled_orbital": {"eV": 1.69, "percent_on_the_guest": 76}, "lowest_empty_orbital": {"eV": 4.06, "percent_on_the_guest": 8}}}}, "DD-RSH-CAM": {"moments_and_shares": "Hirshfeld's and Voronoi's, in our DFT code", "nearest_atoms_of_the_replaced_atom_Å": {"Se": [2.48, 2.48, 2.48, 2.48]}, "by_charge": {"+2": {"nearest_atoms_Å": {"Se": [2.35, 2.35, 2.35, 2.35]}, "guest_off_its_site_Å": 0.01, "largest_move_of_a_host_atom_Å": 0.15, "the_cell's_moment_μB": 0, "highest_filled_orbital": {"eV": -0.31, "percent_on_the_guest": 4}, "lowest_empty_orbital": {"eV": 2.38, "percent_on_the_guest": 46}}, "+1": {"nearest_atoms_Å": {"Se": [2.52, 2.52, 2.52, 2.52]}, "guest_off_its_site_Å": 0.01, "largest_move_of_a_host_atom_Å": 0.11, "the_cell's_moment_μB": 5, "moment_on_the_guest_μB": 3.58, "highest_filled_orbital": {"eV": -0.2, "percent_on_the_guest": 9}, "lowest_empty_orbital": {"eV": 2.57, "percent_on_the_guest": 72}}, "0": {"nearest_atoms_Å": {"Se": [2.56, 2.56, 2.56, 2.56]}, "guest_off_its_site_Å": 0.0, "largest_move_of_a_host_atom_Å": 0.09, "the_cell's_moment_μB": 4, "moment_on_the_guest_μB": 3.21, "highest_filled_orbital": {"eV": 0.23, "percent_on_the_guest": 19}, "lowest_empty_orbital": {"eV": 3.71, "percent_on_the_guest": 76}}, "-1": {"nearest_atoms_Å": {"Se": [2.57, 2.57, 2.58, 2.58]}, "guest_off_its_site_Å": 0.0, "largest_move_of_a_host_atom_Å": 0.11, "the_cell's_moment_μB": 3, "moment_on_the_guest_μB": 2.5, "highest_filled_orbital": {"eV": 1.53, "percent_on_the_guest": 76}, "lowest_empty_orbital": {"eV": 4.88, "percent_on_the_guest": 1}}}}}, "structure": {"host": {"relaxed_in": "r²SCAN+rVV10", "relaxed_by": "our DFT code", "cell": {"a": 4.081, "c": 5.816}, "sites": [["Mg", "1a", 0, 0, 0], ["Zn", "1c", 0.5, 0.5, 0.5], ["Se", "2g", 0, 0.5, 0.2628]], "starting_structure": "an ordered model of a disordered alloy, made by putting other elements into a structure from the Materials Project or the Crystallography Open Database and relaxing it with the learned potential PET-OMat"}, "defect_in_r²SCAN+rVV10": {"supercell_vectors_Å": [[-4.081, -8.161, -5.816], [4.081, -8.161, 5.816], [-8.161, 4.081, 5.816]], "the_16_nearest_atoms_from_the_guest_by_charge_Å": {"+2": [["Se", 1.98, 0.01, -1.28], ["Se", -0.02, -1.99, 1.28], ["Se", -1.97, 0.0, -1.3], ["Se", 0.0, 1.99, 1.28], ["Mg", 2.07, -2.01, 2.92], ["Mg", 2.09, 2.0, 2.92], ["Mg", -2.07, 2.0, 2.94], ["Mg", 2.03, -2.07, -2.92], ["Mg", -2.0, 2.09, -2.94], ["Mg", -1.98, -2.09, -2.95], ["Mg", -2.09, -2.02, 2.93], ["Mg", 2.03, 2.09, -2.93], ["Zn", -4.15, 0.01, 0.11], ["Zn", 0.0, -4.17, -0.11], ["Zn", 4.18, -0.01, 0.11], ["Zn", 0.03, 4.19, -0.11]], "+1": [["Se", -0.01, 1.96, 1.42], ["Se", 0.0, -1.97, 1.41], ["Se", 2.16, 0.01, -1.14], ["Se", -2.16, 0.01, -1.17], ["Mg", 2.05, -2.05, -2.73], ["Mg", -2.05, -2.05, -2.77], ["Mg", 2.07, 2.06, -2.74], ["Mg", -2.04, 2.06, -2.77], ["Zn", -0.01, 4.12, 0.07], ["Zn", 0.01, -4.12, 0.05], ["Mg", 2.07, 1.99, 3.01], ["Mg", 2.07, -2.01, 3.01], ["Mg", -2.07, 1.99, 3.03], ["Mg", -2.06, -2.02, 3.02], ["Zn", -4.23, 0.0, 0.21], ["Zn", 4.27, -0.01, 0.21]], "0": [["Se", 0.0, 2.13, 1.41], ["Se", -2.14, 0.0, -1.41], ["Se", 2.14, 0.0, -1.4], ["Se", 0.0, -2.13, 1.41], ["Mg", 2.05, -2.05, -2.91], ["Mg", 2.05, 2.04, 2.92], ["Mg", 2.05, 2.05, -2.91], ["Mg", -2.04, 2.04, -2.92], ["Mg", 2.05, -2.05, 2.91], ["Mg", -2.05, -2.05, -2.92], ["Mg", -2.05, -2.05, 2.92], ["Mg", -2.05, 2.04, 2.92], ["Zn", -0.01, 4.12, -0.01], ["Zn", 0.01, -4.13, -0.01], ["Zn", -4.13, 0.0, 0.01], ["Zn", 4.14, 0.0, 0.02]], "-1": [["Se", -0.01, 2.12, 1.43], ["Se", 0.0, -2.12, 1.43], ["Se", -2.13, 0.01, -1.42], ["Se", 2.13, 0.0, -1.42], ["Mg", 2.05, -2.03, -2.89], ["Mg", -2.06, -2.02, -2.89], ["Mg", -2.03, -2.05, 2.9], ["Mg", 2.05, 2.04, -2.89], ["Mg", 2.03, 2.06, 2.89], ["Mg", -2.05, 2.04, -2.89], ["Mg", -2.04, 2.05, 2.89], ["Mg", 2.04, -2.05, 2.89], ["Zn", 0.01, -4.09, 0.02], ["Zn", -0.02, 4.09, 0.04], ["Zn", -4.11, 0.0, -0.04], ["Zn", 4.11, 0.0, -0.03]]}}}, "notes": {"on all the methods": ["Charges from +4 to −4 were calculated, in a supercell of 48 atoms whose images lie 10.8 Å apart. There, at one mean-value k-point, away from Γ, VASP relaxed 59 defect structures with PBEsol, and then, with r²SCAN+rVV10, the best at each charge that the defect held. A relaxation stops, often at its first step in the second functional, once it is predicted to gain under 4 meV more in the first or 8 meV in the second (16 after its first step), and that gain is counted. One that runs out of steps may have up to 50 meV left. The size correction (after Kumagai and Oba) uses a static permittivity of 7.8 to 8.1 by axis. Of the structures in PBEsol, 16 began from random distortions, at charges of +2, +1, 0 and −1. Where PBEsol left other forms near the best there, the lowest few were relaxed in r²SCAN+rVV10 too. Last, three in PBEsol began from the best structure of a nearby charge. That stage found no clearly lower state that is counted.", "An electron that might trap itself beside it wasn't sought.", "Only the nearest neighbours are listed, so longer bonds may be left out.", "Every value leaves out spin–orbit coupling, which in r²SCAN+rVV10 narrows the host's gap by 0.12 eV (5%).", "The host was relaxed with its symmetry kept. On a coarser k-mesh that both codes took, VASP's gap with the supercell's PAW files differs from our DFT code's in HSE06 by −0.015 eV (−0.5%), and in DD-RSH-CAM by −0.023 eV (−0.6%).", "DD-RSH-CAM's share of exact exchange comes from the electronic permittivity in r²SCAN, and wasn't made self-consistent. Fitted to the screening in the random-phase approximation on r²SCAN's bands, its inverse range is 1.19 Å⁻¹.", "The search can still miss a lower structure. In 91 settled defects of a random sample, twelve further random starting structures at each charge that they held lowered the least energy at some Fermi level by over 0.1 eV in 11, in r²SCAN's first supercell. The median of those falls was 0.4 eV (17% of the gap), and the largest 1.9 eV. Counting unstable charges too, 27 of 424 states fell by over 0.1 eV. This record's values include no such further random structures.", "To scale any error here, 0.1 eV is 3.4% of this crystal's gap in HSE06. The tests and other runs of ours that the methods' notes cite mostly used earlier builds of the programs."], "on r²SCAN+rVV10": ["At a charge of +4, HSE06's search found another spin lower, by up to 0.22 eV. That may not have been run or counted in r²SCAN, so its energy there may be too high, and a level wrong or missing.", "Aligned by the mean electrostatic potential, HSE06's valence-band top lies 0.35 eV below r²SCAN+rVV10's, and its conduction-band bottom 0.18 eV above r²SCAN+rVV10's, whose gap is 2.42 eV with the supercell's settings. Unless it is said below, a deep level stays put while those edges move, so its depth changes by that edge's shift.", "With r²SCAN+rVV10, VASP also relaxed the states that are stable or nearly so in a larger supercell, of 96 atoms whose images lie 14.2 Å apart, and corrected them likewise. That changed their energies by +0.05 eV at +2, +0.05 eV at +1, +0.03 eV at 0 and 0.00 eV at −1. The results include those changes, while the structures and the relaxation that follows a capture are the first cell's. Any other charge takes the change of the nearest one that was repeated. Counting from the valence-band top, the first cell alone gave (+2/+1) at 0.60 eV; (+1/0) at 1.11 eV; (0/−1) at 2.34 eV.", "At a charge of 0, with four unpaired electrons and 86% of the atoms' spin on one Ru, it has 4 Se at 2.56 Å, where Zn had 4 Se at 2.46 Å. At a charge of −1, with three unpaired electrons and 91% of the atoms' spin on one Ru, it has 4 Se at 2.56 Å, where Zn had 4 Se at 2.46 Å. At a charge of +1, with one unpaired electron and 82% of the atoms' spin on one Ru, it has 4 Se at 2.42 to 2.45 Å, where Zn had 4 Se at 2.46 Å. At a charge of +2, it has 4 Se at 2.36 Å, where Zn had 4 Se at 2.46 Å.", "These energies put the crystal 29 meV per atom above its competing phases of other formulas, which is within the functional's error, so it is taken as level with them, which narrows the chemical potentials' range or fixes them.", "At a charge of −1 the defect can capture a hole from the valence-band top, which frees 2.31 eV. The atoms then move, by 1.3 amu^½ Å in mass-weighted distance, and give 0.21 eV to phonons, so the emission peaks at 2.10 eV. Of that relaxation, 0.13 eV is the correction for the cell's size, mostly for the ions' polarisation beyond it. The motion and its forces are only those within the cell. They relax too little within the cell for the phonons' energy to be told from noise, but by a classical estimate the band is 0.24 eV wide at half its height at 300 K. As it came, that energy is 35 meV, for a Huang–Rhys factor of 5.9, which is only for information. The two states' parabolas cross 5.3 eV up, which is the classical barrier to capture without light. Any error in HSE06's gap passes into these energies. This isn't the light of a transition within Ru's own d or f shells, which wasn't calculated. With so little relaxation the barrier can't be told from noise either. In our tests of an earlier version of this method in GaN, emission peaks were 0.15 to 0.9 eV too low, or 4 to 26% of its gap.", "Where Ru has a partly filled d or f shell, its levels are less sure, since r²SCAN misplaces such a shell.", "These numbers aren't settled, and are only for information. With the Fermi level at the valence-band top, the formation energy came out at 2.38 eV at a charge of +4.", "With the Fermi level at the valence-band top, the formation energy is 8.80 eV at a charge of −2, 12.76 eV at −3 and 17.08 eV at −4. By these runs those charges are never stable, and in a larger cell the defect may not keep them.", "The size correction reaches 2.2 eV in the first supercell, so the energy at a charge of +3 is less sure. HSE06 often makes so wide a gap too narrow, by a few tenths of an eV or, in the widest, by over 2 eV, so levels may lie further from one edge or both than is given, and one just inside the true gap may be missed. The edges' error also passes into the formation energies of charged states, and of those with a shallow or localised carrier.", "The chemical potentials rest on energies at 0 K in r²SCAN+rVV10, by our DFT code, of the elements, the host and any competing phases, each relaxed within its symmetry and searched for lower magnetic states in small cells. Those phases were picked from lists of known and predicted crystals by earlier calculations and learned potentials' estimates, so one may have been missed. Unmeasured cells that seem to be only the host with a little of the guest weren't counted."], "on HSE06": ["Our DFT code then relaxed the perfect cell and twelve of the defect's structures in HSE06, on the same lattice but without dispersion forces. The perfect cell's atoms moved by up to 0.01 Å, which gained 0.00 eV, and the defect's structures were given the same moves beforehand. The valence-band top and the gap of 2.94 eV are HSE06's by our DFT code for the crystal's own cell, whose atoms were relaxed likewise, but on a k-mesh and with its symmetry kept. That hardly changed the gap.", "At each structure's end our DFT code searched for a lower electronic state, with the net spin free. The atoms were held in that search, so it can miss a state that is lower only once they have moved. At a charge of +4 the state that counts is that search's, with two unpaired electrons, and lies 0.22 eV below the state with no net spin from which the search began, which is part of its gain on relaxing.", "At a charge of +1 the defect was also relaxed from the structure and spin that it has in DD-RSH-CAM, which gave no clearly lower state that it holds tightly.", "With r²SCAN+rVV10, VASP also relaxed the states that are stable or nearly so in a larger supercell, of 96 atoms whose images lie 14.2 Å apart, and corrected them likewise. That changed their energies by +0.05 eV at +2, +0.05 eV at +1, +0.03 eV at 0 and 0.00 eV at −1. HSE06 wasn't run in that cell, and its energies at those charges are given the same changes. Any other charge takes the change of the nearest one that was repeated.", "As the Fermi level rises through the gap, the defect's charge goes from +2 to +1, then 0, then −1. (+2/+1) lies 0.45 eV above the valence-band top and 2.50 eV below the conduction-band bottom. (+1/0) lies 0.91 eV above the valence-band top and 2.03 eV below the conduction-band bottom. (0/−1) lies 2.28 eV above the valence-band top and 0.66 eV below the conduction-band bottom.", "Counting from the valence-band top, the study from r²SCAN+rVV10's energies, in the same gap, has (+2/+1) at 0.59 eV; (+1/0) at 1.09 eV; (0/−1) at 2.31 eV.", "At a charge of 0, with four unpaired electrons and 75% of the atoms' spin on one Ru, it has 4 Se at 2.53 Å, where Zn had 4 Se at 2.47 Å. At a charge of +1, with one unpaired electron and 71% of the atoms' spin on one Ru, it has 4 Se at 2.40 to 2.43 Å, where Zn had 4 Se at 2.47 Å. At a charge of −1, with three unpaired electrons and 79% of the atoms' spin on one Ru, it has 4 Se at 2.55 Å, where Zn had 4 Se at 2.47 Å. At a charge of +2, it has 4 Se at 2.35 Å, where Zn had 4 Se at 2.47 Å.", "The defect's own relaxation in HSE06 gained 0.26 eV at +4, 0.03 eV at +3, 0.01 eV at +2, 0.02 eV at +1, 0.01 eV at 0, 0.00 eV at −1, 0.01 eV at −2, 0.01 eV at −3 and 0.02 eV at −4.", "At a charge of −1 the defect can capture a hole from the valence-band top, which frees 2.28 eV. The atoms then move, by 1.2 amu^½ Å in mass-weighted distance, and give 0.23 eV to phonons, so the emission peaks at 2.05 eV. Of that relaxation, 0.13 eV is the correction for the cell's size, mostly for the ions' polarisation beyond it. The motion and its forces are only those within the cell. By the forces that set off that motion, the phonons' mean energy is 35 meV, and so the Huang–Rhys factor is 6.5. That makes the band 0.21 eV wide at half its height in the cold, and 0.27 eV at 300 K. The two states' parabolas cross 4.6 eV up, which is the classical barrier to capture without light. Any error in HSE06's gap passes into these energies. Stiff modes rule the phonons' mean energy, so the Huang–Rhys factor is a lower bound. This isn't the light of a transition within Ru's own d or f shells, which wasn't calculated. This hybrid's light, as it's calculated here, wasn't checked against measurement.", "Where Ru has a partly filled d or f shell, its levels are less sure, since its starting structures and spins come from semilocal functionals, and a hybrid too can misplace such a shell.", "HSE06 often makes so wide a gap too narrow, by a few tenths of an eV or, in the widest, by over 2 eV, so levels may lie further from one edge or both than is given, and one just inside the true gap may be missed."], "on DD-RSH-CAM": ["Our DFT code then relaxed the perfect cell and twelve of the defect's structures in DD-RSH-CAM, on the same lattice but without dispersion forces. The perfect cell's atoms moved by up to 0.02 Å, which gained 0.04 eV, and the defect's structures were given the same moves beforehand. The valence-band top and the gap of 3.75 eV are DD-RSH-CAM's by our DFT code for the crystal's own cell, whose atoms were relaxed likewise, but on a k-mesh and with its symmetry kept. That widened the gap by 0.01 eV. DD-RSH-CAM's share of exact exchange falls from 100% at short range to 19% at long range, which is the inverse of the crystal's electronic permittivity, and is half way between at 0.4 Å.", "At each structure's end our DFT code searched for a lower electronic state, with the net spin free. The atoms were held in that search, so it can miss a state that is lower only once they have moved. At a charge of +1 the state that counts is that search's, with five unpaired electrons, and lies 0.41 eV below the state with three unpaired electrons from which the search began, which is part of its gain on relaxing.", "With r²SCAN+rVV10, VASP also relaxed the states that are stable or nearly so in a larger supercell, of 96 atoms whose images lie 14.2 Å apart, and corrected them likewise. That changed their energies by +0.05 eV at +2, +0.05 eV at +1, +0.03 eV at 0 and 0.00 eV at −1. DD-RSH-CAM wasn't run in that cell, and its energies at those charges are given the same changes. Any other charge takes the change of the nearest one that was repeated.", "As the Fermi level rises through the gap, the defect's charge goes from +2 to +1, then 0, then −1. (+2/+1) lies 0.31 eV above the valence-band top and 3.44 eV below the conduction-band bottom. (+1/0) lies 1.05 eV above the valence-band top and 2.70 eV below the conduction-band bottom. (0/−1) lies 2.82 eV above the valence-band top and 0.93 eV below the conduction-band bottom.", "Counting from the valence-band top, the study from r²SCAN+rVV10's energies, in HSE06's gap of 2.9 eV, has (+2/+1) at 0.59 eV; (+1/0) at 1.09 eV; (0/−1) at 2.31 eV. That puts (+2/+1) 2.35 eV, (+1/0) 1.85 eV and (0/−1) 0.63 eV below HSE06's conduction-band bottom.", "At a charge of 0, with four unpaired electrons and 80% of the atoms' spin on one Ru, it has 4 Se at 2.56 Å, where Zn had 4 Se at 2.47 Å. At a charge of +1, with five unpaired electrons and 72% of the atoms' spin on one Ru, it has 4 Se at 2.52 Å, where Zn had 4 Se at 2.47 Å. At a charge of −1, with three unpaired electrons and 83% of the atoms' spin on one Ru, it has 4 Se at 2.58 Å, where Zn had 4 Se at 2.47 Å. At a charge of +2, it has 4 Se at 2.35 Å, where Zn had 4 Se at 2.47 Å.", "The defect's own relaxation in DD-RSH-CAM gained 0.18 eV at +4, 0.08 eV at +3, 0.03 eV at +2, 0.42 eV at +1, 0.00 eV at 0, 0.01 eV at −1, 0.02 eV at −2, 0.01 eV at −3 and 0.04 eV at −4.", "At a charge of +1 the defect can capture an electron from the conduction-band bottom, which frees 2.70 eV. The atoms then move, by 1.7 amu^½ Å in mass-weighted distance, and give 0.29 eV to phonons, so the emission peaks at 2.41 eV. Of that relaxation, 0.13 eV is the correction for the cell's size, mostly for the ions' polarisation beyond it. The motion and its forces are only those within the cell. By the forces that set off that motion, the phonons' mean energy is 31 meV, and so the Huang–Rhys factor is 9.5. That makes the band 0.22 eV wide at half its height in the cold, and 0.31 eV at 300 K. The two states' parabolas cross 5.0 eV up, which is the classical barrier to capture without light. Any error in DD-RSH-CAM's gap passes into these energies. Stiff modes rule the phonons' mean energy, so the Huang–Rhys factor is a lower bound. This isn't the light of a transition within Ru's own d or f shells, which wasn't calculated. This hybrid's light, as it's calculated here, wasn't checked against measurement.", "Where Ru has a partly filled d or f shell, its levels are less sure, since its starting structures and spins come from semilocal functionals, and a hybrid too can misplace such a shell."]}, "run_times": ["HSE06 single point, with a search for lower states, in our DFT code, 2 runs (48 atoms): 156 to 504 s each on 8 vCPUs (AMD EPYC).", "HSE06 relaxation, with a search for lower states, in our DFT code, 13 runs (48 atoms): 118 to 3,999 s each on 8 vCPUs (AMD EPYC, Intel Xeon).", "HSE06 band edges of the host in our DFT code, 2 runs (4 atoms): 14 to 16 s each on 16 vCPUs (Intel Xeon).", "HSE06 relaxation of the host's own cell in our DFT code (4 atoms): 27 s on 8 vCPUs (Intel Xeon).", "DD-RSH-CAM single point, with a search for lower states, in our DFT code, 2 runs (48 atoms): 290 to 1,317 s each on 8 vCPUs (AMD EPYC, Intel Xeon).", "DD-RSH-CAM relaxation, with a search for lower states, in our DFT code, 13 runs (48 atoms): 184 to 3,816 s each on 8 vCPUs (AMD EPYC, Intel Xeon).", "DD-RSH-CAM band edges of the host in our DFT code, 2 runs (4 atoms): 7 to 30 s each on 16 vCPUs (AMD EPYC, Intel Xeon).", "DD-RSH-CAM relaxation of the host's own cell in our DFT code (4 atoms): 16 s on 8 vCPUs (Intel Xeon).", "HSE06 single point of a reference in our DFT code, 2 runs (2 atoms): 20 to 35 s each on 8 vCPUs (AMD EPYC).", "r²SCAN+rVV10 single point, with a search for lower states, in our DFT code, 5 runs (48 atoms): 41 to 260 s each on 8 vCPUs (AMD EPYC, Intel Xeon).", "r²SCAN+rVV10 single point of a reference in our DFT code, 2 runs (2 atoms): 4 s each on 8 vCPUs (AMD EPYC).", "G₀W₀ of the host in our DFT code (4 atoms): 22 s on 16 vCPUs (Intel Xeon).", "G₀W₀ of a doped supercell in our DFT code (48 atoms): 83 s on 16 vCPUs (AMD EPYC)."]}